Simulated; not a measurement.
{"formula": "Ni2Pt5Cu2", "space_group": "C2/m", "property": "orbital make-up of the electronic states", "method": {"name": "r²SCAN, with Löwdin's projections of the states", "program": "our DFT code", "known_error": "In our tests on 61 crystals, our DFT code and VASP agreed within 0.05 eV on a centre and 1 point on a share nine times in ten, but another choice of orbitals often changes a share by 10 to 60% of itself, and typically moves a centre by 0.1 eV, or by 0.3 for an early metal's d and 0.7 for a metal's p."}, "notes": ["Our DFT code projects the states on free atoms' orbitals, made orthogonal by Löwdin's method, and our own script averages over energy, so counts and shares are approximate.", "A shell's centre is the mean energy of the middle 80% of its filled states, over all its element's atoms, and its marks are the means around their 10% and 90% points. Its count includes its share of the bonds, so a formally empty shell has one too.", "Energies are from the Fermi level, and states are counted down to −12 eV. A shell may have gaps between its marks, so its centre is a mean and needn't be a level. Weight in a distant band can pull a mark far out, and the centre too.", "Densities of states are of both spins, and are converged to about 5%, except beside narrow peaks and in dips. Those at the Fermi level are averaged over about 0.1 eV, so beside a steep edge they take in its tail.", "The rest of the states lies in shells that aren't named, such as most elements' outer s, or in no orbital, as between the atoms. Most metals' empty p shells aren't projected on, so their neighbours' counts and shares take in part of that weight.", "These states are calculated without spin–orbit coupling, which would split Pt 5d.", "The remaining notes are on the crystal's structure and ground state.", "r²SCAN can give a metal moments that are too large, or that the real one lacks, and can choose the wrong order."], "structure": {"cell": {"a": 8.466, "b": 3.769, "c": 8.095, "beta": 108.24}, "sites": [["Ni", "4i", 0.3324, 0, 0.1115], ["Pt", "2a", 0, 0, 0], ["Pt", "4i", 0.0017, 0, 0.3363], ["Pt", "4i", 0.3289, 0, 0.7805], ["Cu", "4i", 0.3335, 0, 0.4454]], "relaxed_in": "r²SCAN", "starting_structure": "a calculated one from the Alexandria database"}, "values": {"filled_shells": {"Ni 3d": {"electrons_per_atom": 8.7, "centre_eV": -2.06, "lower_mark_eV": -4.3, "upper_mark_eV": -0.6}, "Pt 5d": {"electrons_per_atom": 9.0, "centre_eV": -3.5, "lower_mark_eV": -5.9, "upper_mark_eV": -0.7}, "Cu 3d": {"electrons_per_atom": 9.7, "centre_eV": -2.52, "lower_mark_eV": -4.3, "upper_mark_eV": -1.2}}, "states_at_the_fermi_level_per_eV_per_atom": 1.04, "mean_states_per_eV_per_atom_in_ranges_from_the_fermi_level": {"−1.5 to 0 eV": 1.44, "−0.3 to 0 eV": 1.08, "0 to 0.3 eV": 0.9, "0 to 1.5 eV": 0.5}, "shares_at_the_fermi_level_percent": {"Pt 5d": 49, "Ni 3d": 36, "Cu 3d": 6, "the rest": 8}, "states_at_the_fermi_level_per_eV_per_atom_of_its_element": {"Ni 3d": 1.71, "Pt 5d": 0.92, "Cu 3d": 0.3}}, "ground_state": {"method": "r²SCAN", "program": "our DFT code", "energy_above_hull_meV_per_atom": 61, "magnetic_order": "ferromagnetic"}, "notes_on_the_results": {"notes": ["Within 1.5 eV of the Fermi level the density of states, per eV and atom and averaged over about 0.1 eV, is highest (1.84) at −1.10 eV. Within 1.5 eV of the Fermi level it is lowest (0.27) at the upper end of that range."]}, "run_times": {"this_property": ["Our DFT code, r²SCAN single point with density of states (9 atoms, 500 k-points, 3,249-point k-mesh for the density of states, spin-polarised): 2.4 min on 16 vCPUs (Intel Xeon)."]}}